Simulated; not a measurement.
{"formula": "LiInNb3Cl9", "space_group": "P-1", "property": "surface energy and band edges", "of": {"face": "(0 1 -1)", "termination": "Cl, with Cl at 0.09 Å, Cl at 0.19 Å and Li at 0.50 Å beneath it as cut"}, "method": {"name": "r²SCAN on a slab, with HSE06 for the band edges that are marked so", "program": "dft", "known_error": "In our tests on ten faces, ionisation energies were on average 0.4 eV off in HSE06 and 0.8 in r²SCAN, and up to 1.1 and 1.7 too low (MgO), and seven faces' affinities 0.3 and 0.4 eV off on average, and up to 0.9 and 1.2; the surface energy is untested."}, "notes": ["The cut breaks 2.5 In–Cl (3.46 Å) and 2.5 Li–Cl (2.41 Å) bonds per nm², besides 4.9 In–Cl (3.75 to 3.78 Å) contacts, for the two new faces together.", "The slab is bare and stoichiometric. A learned potential (PET-OMat) chose its cut and starting positions, from which r²SCAN relaxed it, with its middle held. A reconstruction may have been missed."], "caution": "Some of these results are doubtful; see the notes after them.", "structure": {"cell": {"a": 9.288, "b": 9.338, "c": 9.357, "alpha": 119.19, "beta": 104.94, "gamma": 96.86}, "sites": [["Li", "2i", 0.1154, 0.0471, 0.1886], ["In", "2i", 0.1518, 0.7305, 0.5069], ["Nb", "2i", 0.3577, 0.2986, 0.9801], ["Nb", "2i", 0.3592, 0.4273, 0.752], ["Nb", "2i", 0.3673, 0.6554, 0.1079], ["Cl", "2i", 0.1688, 0.0363, 0.9458], ["Cl", "2i", 0.1662, 0.1733, 0.6809], ["Cl", "2i", 0.1679, 0.3343, 0.4369], ["Cl", "2i", 0.1763, 0.4443, 0.1016], ["Cl", "2i", 0.177, 0.5977, 0.8326], ["Cl", "2i", 0.1982, 0.8463, 0.2484], ["Cl", "2i", 0.488, 0.0792, 0.8495], ["Cl", "2i", 0.4908, 0.2341, 0.5814], ["Cl", "2i", 0.4987, 0.3484, 0.2692]], "relaxed_in": "r²SCAN", "starting_structure": "a calculated one from the Materials Project", "slab": {"atoms": 84, "thickness_A": 24.1, "surface_cell": {"a": 9.29, "b": 9.46, "gamma": 68.1}}}, "values": {"surface_energy_J_per_m2": 0.1, "ionisation_energy_eV": 5.11, "electron_affinity_eV": 4.09, "ionisation_energy_hse06_eV": 5.22, "electron_affinity_hse06_eV": 3.83, "gap_at_face_eV": 1.02, "tensile_surface_stress_averaged_over_directions_N_per_m": 0.1, "outer_atoms_move_out_from_slab_middle_A": {"Cl": 0.02}}, "ground_state": {"method": "r²SCAN", "program": "dft", "energy_above_hull_meV_per_atom": 0, "magnetic_order": "none"}, "notes_on_the_results": {"notes": ["The face is weakly bound and r²SCAN lacks long-range dispersion forces, so its surface energy may be too low.", "The remaining notes are on the crystal's structure and ground state.", "At its size, the gap in r²SCAN is typically 20 to 40% too narrow, by our tests, and can be under half the real one."]}, "run_times": {"this_property": ["The learned potential PET-OMat, first guess at the structure, which DFT may not use (28 atoms): 8 s on 4 vCPUs (Intel Xeon).", "The learned potential PET-OMat, screening and relaxations of candidate slabs, 4 runs: from 2.0 min (at most 128 atoms, 1 face) to 7.4 min (at most 200 atoms, 3 faces) on 16 vCPUs (AMD EPYC), summing to 19 min.", "r²SCAN relaxation in a fixed cell, 8 runs (4 k-points, cell with vacuum): from 26 s (56 atoms, 5 steps) to 82 s (84 atoms, 6 steps) on 16 vCPUs (Intel Xeon), summing to 8.0 min.", "r²SCAN single point, 15 runs: from 10 s (56 atoms, 4 k-points, cell with vacuum) to 1.8 min (84 atoms, 9 k-points, cell with vacuum) on 16 vCPUs, summing to 9.8 min.", "r²SCAN single point with band energies, 6 runs: from 5 s (28 atoms, 3×3×3 k-mesh, bands at 1 k-point) to 2.2 min (84 atoms, 9 k-points, bands at 14 k-points, cell with vacuum) on 16 vCPUs, summing to 6.0 min.", "HSE06 single point with band energies (28 atoms, 18 k-points, bands at 1 k-point): 51 s on 32 vCPUs (Intel Xeon).", "HSE06 single point, 4 runs (56 atoms, 4 k-points, cell with vacuum): 47 s to 2.2 min each on 16 vCPUs, summing to 5.7 min.", "Together these used 13 vCPU-hours.", "These runs were for 4 cuts of its faces together."]}}